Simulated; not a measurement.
{"formula": "Sr2Ca2Sb2O", "space_group": "I4/mmm", "property": "relaxed structure and formation energy", "method": {"name": "r²SCAN+rVV10", "program": "dft", "known_error": "On compounds with a large volume per atom in our tests, it missed measured formation enthalpies by 0.06 eV per atom and volumes by 1.7% on average. Its competing phases and elements may have used one too. Put on one zero, their energies agreed within 0.13 meV per atom in nine of ten, but about one magnetic run in fifty ended in another state."}, "notes": ["A learned potential took the relaxation's first steps, and DFT finished it. No distortion of lower symmetry was looked for, except any that an order of spins or orbitals brings, so the crystal may be unstable against one.", "The values with spin–orbit coupling rest on a further run, with no atom moved. All the others leave it out.", "The hull is built from a list of measured and predicted phases of these elements, in the same method. Most of those were relaxed by a learned potential and then loosely by DFT, which in a few left the potential's cell as it was.", "Our list of phases has no other structure of this formula, so none was compared.", "Without spin–orbit coupling, a narrow gap in r²SCAN+rVV10 of a compound of Sb, Te, Hg or Tl can be too wide as well as too narrow.", "With spin–orbit coupling a gap in r²SCAN+rVV10 is usually too narrow, so it needn't be nearer the real one than the gap without."], "structure": {"cell": {"a": 4.767, "c": 16.871}, "sites": [["Sr", "4e", 0, 0, 0.1654], ["Ca", "4c", 0, 0.5, 0], ["Sb", "4e", 0, 0, 0.3664], ["O", "2a", 0, 0, 0]], "relaxed_in": "r²SCAN+rVV10", "before_relaxation": {"source": "a calculated one, made by putting other elements into a structure from the Materials Project or the Crystallography Open Database and relaxing it with the learned potential PET-OMat", "space_group": "I4/mmm", "cell": {"a": 4.808, "c": 17.064}, "sites": [["Sr", "4e", 0, 0, 0.1661], ["Ca", "4c", 0, 0.5, 0], ["Sb", "4e", 0, 0, 0.3664], ["O", "2a", 0, 0, 0]]}}, "values": {"formation_energy_eV_per_atom": -1.924, "energy_above_hull_meV_per_atom": 0, "cohesive_energy_eV_per_atom": 4.32, "band_gap_eV": 1.16, "gap_is_direct": false, "least_direct_gap_eV": 1.25, "density_g_per_cm3": 4.46, "volume_Å3_per_atom": 27.39, "magnetic_order": "none", "formation_energy_with_spin_orbit_eV_per_atom": -1.924, "band_gap_with_spin_orbit_eV": 0.98, "least_direct_gap_with_spin_orbit_eV": 1.06, "dimensions_of_bonding": 3, "is_polar": false, "nearest_neighbours_Å": {"Ca–O": 2.38, "Sr–O": 2.79, "Ca–Sb": 3.28}, "neighbours": {"Sr": "1 O at 2.79 Å and 5 Sb (1 at 3.39 and 4 at 3.41 Å)", "Ca": "2 O at 2.38 Å (180° apart) and 4 Sb at 3.28 Å", "Sb": "4 Ca at 3.28 Å and 5 Sr (1 at 3.39 and 4 at 3.41 Å)", "O": "4 Ca at 2.38 Å and 2 Sr at 2.79 Å [OCa₄Sr₂ octahedron]"}, "shortest_distances_of_other_pairs_Å": {"Ca–Ca": 3.37, "Sr–Ca": 3.67}, "lowest_mixture_of_other_formulas": [{"formula": "Ca4Sb2O", "space_group": "I4/mmm", "share_of_atoms": 0.5, "formation_energy_eV_per_atom": -1.881, "structure_is_from": "the Materials Project"}, {"formula": "Sr4Sb2O", "space_group": "I4/mmm", "share_of_atoms": 0.5, "formation_energy_eV_per_atom": -1.845, "structure_is_from": "the Materials Project"}], "energy_above_that_mixture_meV_per_atom": -61}, "notes_on_the_results": {"notes": ["The formation energy is relative to fcc Sr (ferromagnetic in r²SCAN+rVV10, unlike the real metal; the moments lower it by about 8 meV per atom), fcc Ca, rhombohedral Sb and O₂ molecules.", "The relaxed crystal is itself among the listed phases, one from OQMD.", "No moments survive from a start with parallel spins.", "The band gap is indirect, from Γ to the zone-boundary point k = (0, 0, 1). The least direct gap lies at the zone-boundary point k = (0, 0, 1). Here k is in the reciprocal axes of the conventional cell."]}, "run_times": {"relaxation_and_ground_state": ["The learned potential PET-MAD, first guess at the structure, which DFT may not use (7 atoms): 10 s on 4 vCPUs (AMD EPYC).", "r²SCAN+rVV10 single point, 3 runs (7 atoms): from 4 s (32 k-points) to 10 s (75 k-points, spin-polarised) on 4 vCPUs, summing to 22 s.", "r²SCAN+rVV10 relaxation (7 atoms, 75 k-points, 5 steps): 17 s on 4 vCPUs (Intel Xeon).", "r²SCAN+rVV10 single point with band energies, 2 runs (7 atoms, 75 k-points): 4 s (bands at 6 k-points) and 13 s (bands at 39 k-points) on 4 vCPUs.", "r²SCAN+rVV10+SOC single point with band energies, 2 runs (7 atoms, 32 k-points): 14 s (with a search for the band edges over many further k-points) and 15 s (bands at 8 k-points) on 4 vCPUs.", "Together these used 6.3 vCPU-minutes."]}}